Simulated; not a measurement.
{"formula": "Ce2UN4", "space_group": "Pbam", "property": "orbital make-up of the electronic states", "method": {"name": "r²SCAN, with Löwdin's projections of the states", "program": "our DFT code", "known_error": "In our tests on 61 crystals, our DFT code and VASP agreed within 0.05 eV on a centre and 1 point on a share nine times in ten, but another choice of orbitals often changes a share by 10 to 60% of itself, and typically moves a centre by 0.1 eV, or by 0.3 for an early metal's d and 0.7 for a metal's p."}, "notes": ["Our DFT code projects the states on free atoms' orbitals, made orthogonal by Löwdin's method, and our own script averages over energy, so counts and shares are approximate.", "A shell's centre is the mean energy of the middle 80% of its filled states, over all its element's atoms, and its marks are the means around their 10% and 90% points. Its count includes its share of the bonds, so a formally empty shell has one too.", "What a shell has below the lowest energy that is counted, as in the 2s bands of N, O and F, is left out, so its count can be short.", "Energies are from the Fermi level, and states are counted down to −12 eV. A shell may have gaps between its marks, so its centre is a mean and needn't be a level. Weight in a distant band can pull a mark far out, and the centre too.", "In reality the 5f states of U are much changed by spin–orbit coupling and by correlation, which are left out, so their figures are only a rough guide.", "Densities of states are of both spins, and are converged to about 5%, except beside narrow peaks and in dips. Those at the Fermi level are averaged over about 0.1 eV, so beside a steep edge they take in its tail.", "The rest of the states lies in shells that aren't named, such as most elements' outer s, or in no orbital, as between the atoms. Most metals' empty p shells aren't projected on, so their neighbours' counts and shares take in part of that weight.", "The d shells of Ce and U are wide enough to take in part of the neighbours' states, so their weight in the filled states and at the Fermi level can be too high.", "These states are calculated without spin–orbit coupling, which would split Ce 4f.", "The remaining notes are on the crystal's structure and ground state.", "r²SCAN leaves the 4f electron of trivalent Ce at the Fermi level, which can make an insulator a metal. A partly filled 4f shell has several states in r²SCAN, and a calculation can end in one that is up to 0.1 eV per atom above the lowest.", "A partly filled 5f shell has several states in r²SCAN, and a calculation can end in one that is up to 0.1 eV per atom above the lowest, with another gap and another ranking of the magnetic orders. In our tests, r²SCAN's volumes for metals with moments on uranium ran from 4% too small to 7% too large. In our tests against measurement, r²SCAN bound U₂N₃ too strongly, by 0.12 to 0.15 eV per atom, though it had UN's formation energy right.", "DFT can miss strong correlation in the 5f bands of uranium, so the real states at the Fermi level may be quite different.", "r²SCAN can give a metal moments that are too large, or that the real one lacks, and can choose the wrong order."], "caution": "The crystal's structure or ground state is in some doubt; see the notes after the results.", "structure": {"cell": {"a": 5.94, "b": 10.166, "c": 3.576}, "sites": [["Ce", "4g", 0.0594, 0.3243, 0], ["U", "2b", 0, 0, 0.5], ["N", "4g", 0.2313, 0.042, 0], ["N", "4h", 0.1485, 0.8123, 0.5]], "relaxed_in": "r²SCAN", "starting_structure": "a calculated one from the Alexandria database"}, "values": {"filled_shells": {"Ce 5d": {"electrons_per_atom": 1.5, "centre_eV": -3.5, "lower_mark_eV": -4.7, "upper_mark_eV": -2.0}, "Ce 4f": {"electrons_per_atom": 1.1, "centre_eV": -0.86, "lower_mark_eV": -3.3, "upper_mark_eV": -0.1}, "U 6d": {"electrons_per_atom": 1.8, "centre_eV": -4.02, "lower_mark_eV": -4.9, "upper_mark_eV": -2.7}, "U 5f": {"electrons_per_atom": 2.6, "centre_eV": -2.36, "lower_mark_eV": -3.8, "upper_mark_eV": -0.4}, "N 2p": {"electrons_per_atom": 3.8, "centre_eV": -3.27, "lower_mark_eV": -4.6, "upper_mark_eV": -2.0}}, "states_at_the_fermi_level_per_eV_per_atom": 0.83, "mean_states_per_eV_per_atom_in_ranges_from_the_fermi_level": {"−1.5 to 0 eV": 0.2, "−0.3 to 0 eV": 0.81, "0 to 0.3 eV": 0.52, "0 to 1.5 eV": 2.36}, "shares_at_the_fermi_level_percent": {"Ce 4f": 61, "U 5f": 32, "Ce 5d": 4, "N 2p": 2, "U 6d": 1, "the rest": 1}, "states_at_the_fermi_level_per_eV_per_atom_of_its_element": {"Ce 5d": 0.12, "Ce 4f": 1.79, "U 6d": 0.031, "U 5f": 1.84, "N 2p": 0.022}}, "ground_state": {"method": "r²SCAN", "program": "our DFT code", "energy_above_hull_meV_per_atom": 0, "magnetic_order": "ferromagnetic"}, "notes_on_the_results": {"notes": ["Within 1.5 eV of the Fermi level the density of states, per eV and atom and averaged over about 0.1 eV, is highest (4.42) at +1.40 eV. Unaveraged, it is under 0.002, as in a gap or a very light band, from about −1.37 to −0.47 eV.", "The remaining notes are on the crystal's structure and ground state.", "The ground state's moments on uranium are the spins alone, without the orbital moments that spin–orbit coupling brings. The real moments on uranium, and their order, may be quite different, and in many such metals they vanish."]}, "run_times": {"this_property": ["Our DFT code, r²SCAN single point with density of states (14 atoms, 240 k-points, 1,386-point k-mesh for the density of states, spin-polarised): 2.1 min on 16 vCPUs (Intel Xeon)."]}}